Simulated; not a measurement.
{"formula": "Ra2ScPuO6", "space_group": "Fm-3m", "property": "magnetic ground state among collinear orders", "method": {"name": "r²SCAN", "program": "dft", "known_error": "On compounds of Ce, Yb and the actinides in our tests, it told rightly whether a magnet has a net moment or is an antiferromagnet in 29 of 41, and gave moments to 30 of 43 that have no magnetic order."}, "notes": ["The moments are spins alone, and a site's is that within a sphere whose radius is about 0.4 of its atom's shortest bond.", "The values with spin–orbit coupling rest on a further run, with no atom moved and the spins started along c. All the others leave it out. A small change in an actinide's spin doesn't show that the coupling matters little.", "Nearly all the compounds of Ra from which the hull is built are copies of like elements' compounds, so a missing competing phase is likelier than usual.", "A partly filled 5f shell has several states in r²SCAN, and a calculation can end in one that is up to 0.1 eV per atom above the lowest, with another gap and another ranking of the magnetic orders.", "The moments on plutonium are the spins alone, without the orbital moment, which opposes the spin and is usually as large or larger. The real moments on plutonium, and their order, may be quite different, or they may vanish.", "r²SCAN puts the filled 5f levels of plutonium too high and the empty ones too low, so the real gap may be much wider than r²SCAN's, as it was by 1.5 to 2 eV in our tests of three dioxides."], "caution": "Some of these results are doubtful; see the notes after them.", "values": {"magnetic_order": "antiferromagnetic", "kind_of_order_is_decided_in_this_method": true, "net_moment_μB_per_formula_unit": 0.0, "site_moments_μB": {"Pu": [2.81, -2.81], "O": [0.04, -0.04]}, "with_spin_orbit": {"sizes_of_spin_moments_μB": {"Pu": 2.54}}, "without_it_on_the_same_k_points": {"sizes_of_spin_moments_μB": {"Pu": 2.81}}, "list_of_orders_from_another_structure_or_filling": [{"order": "the ground state's order (spins opposed in half of the Pu–Pu pairs at 6.05 Å)", "energy_meV_per_magnetic_atom": -1.0}, {"order": "parallel spins", "energy_meV_per_magnetic_atom": 0}, {"order": "spins opposed in 2/3 of the Pu–Pu pairs at 6.05 Å", "energy_meV_per_magnetic_atom": 0.8}]}, "structure": {"cell": {"a": 8.556}, "sites": [["Ra", "8c", 0.25, 0.25, 0.25], ["Sc", "4a", 0, 0, 0], ["Pu", "4b", 0.5, 0.5, 0.5], ["O", "24e", 0.2493, 0, 0]], "relaxed_in": "r²SCAN", "starting_structure": "a guess, made by putting other elements into another crystal's structure, with its cell estimated from like compounds, by learned potentials and a fit to DFT's volumes"}, "ground_state": {"method": "r²SCAN", "program": "dft", "energy_above_hull_meV_per_atom": 0}, "notes_on_the_results": {"notes": ["By their coarse meshes of k-points, the list's energies can be several meV off.", "The runs in the list of orders had another structure, spin state or filling of the orbitals than the ground state, so their energies don't measure the coupling of its spins.", "Spins are opposed in half of the Pu–Pu pairs at 6.05 Å and in all at 8.56 Å. The spins form alternating (111) layers, 4.9 Å apart. With its spins parallel, the net moment is 3.00 μB per formula unit, which counts the spin outside the spheres too.", "This is the lowest state found from 11 collinear starts. The list's distances and energies, per Pu, are from rougher runs with fewer k-points, on one structure close to the final one. With the two compared states relaxed and with the full k-points, this state lies 0.9 meV per Pu below parallel spins.", "Parallel spins gain 337 meV per Pu on leaving the crystal's symmetry, under which the electrons share a degenerate level's orbitals equally. That comes from filling some of those orbitals rather than others, together with the distortion, and mostly from the filling if the atoms hardly move. The comparison of the orders allows for it.", "Spin–orbit coupling, which the search of orders leaves out, splits an f shell's levels by itself, so the real crystal may gain nothing by distorting."]}}